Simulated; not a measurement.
{"material": "amorphous SiO₂/largely crystalline HfO₂ with an oxide layer of 75% Zr and 25% Dy", "family": "dipole layers between amorphous silica and largely crystalline hafnia", "design": {"dopant": "Dy", "codopant": "Zr", "share": 75}, "added_cations_1e14_per_cm2": {"Dy": 1.81, "Zr": 5.44}, "method": "Learned potentials made this structure. NEP89 quenched the two films, and PET-MAD relaxed them, and then, with every mass set to 25 u, melted the middle of the stack at 5000 K, held it at 3200 K for 4.5 ps, cooled it to 1400 K in 9 ps and then to 100 K, and relaxed it. r²SCAN in our DFT code at 500 eV (PAW, Γ point, dipole correction) then relaxed it for up to 12 steps, towards 0.12 eV/Å. Atoms tagged 0 stayed where the potentials put them, and those tagged 2 moved as one body. The undoped stacks' and crystalline oxides' values were calculated beforehand in our DFT code, with the same PAW files. A threshold shift is the vacuum step of a blank, which is the same stack with a layer of HfO₂, less this stack's. The learned potential is poor for open 4f shells, so it melted Y in place of Dy, and only the DFT relaxation tells the two apart. There Dy is trivalent, with its 4f electrons held in the core, so their levels are left out of the gap.", "check_against_measurements": "This method missed its check: for six elements, differences between mean shifts were 0.32 V off, where 0.25 was allowed and predicting no change gives 0.44. That supports a large change's direction, and not its size. The other quantities are unchecked. Measured with Dy alone, in other stacks: about −0.25 V from a 1 nm cap, of which an unknown share reached the interface (Van Elshocht et al., Journal of Vacuum Science and Technology B 27, 209, 2009). No measured shift was compared for Zr.", "limits": "There is no silicon channel, gate metal or fixed charge, and the layer was put at the interface by hand. The potentials have no explicit long-range electrostatics. PET-MAD's energies favour large dipoles more than r²SCAN's do, so it probably exaggerates differences between layers. The slab's free faces can set its gap. The melt's height is fixed by an assumed volume for each oxide, which the added thickness mostly repeats.", "note": "This is one small glass. Its step scatters from glass to glass by 0.6 to 1.2 V, depending on the layer, so only the mean of many is a prediction. A state's shares are as our DFT code divides it among the atoms, and another division would give other shares.", "caution": "Some of these results are doubtful; see the notes after them.", "zero_of_the_shifts": "The blank only adds HfO₂ to HfO₂, which should shift nothing, yet its vacuum step lies 0.26 ± 0.05 V from that of the stack with no layer, for an unknown cause. So the zero of these shifts is unsure by about that much, and those from the blank were mostly more negative than the measured ones. This layer's mean shift is negative from the blank and positive from the stack with no layer, so the calculation doesn't show which way it moves a threshold.", "threshold_shift_of_all_cells_V": {"mean": -0.199, "standard_error": 0.063, "cells": 128, "mean_from_the_stack_with_no_layer": 0.065}, "r2SCAN": {"vacuum_step_hafnia_less_silica_eV": -1.636, "slab_gap_eV": 3.728, "highest_filled_state_shares": {"O": 0.95, "Si": 0.0, "Hf": 0.04, "Zr": 0.01, "Dy": 0.0}, "lowest_empty_state_shares": {"O": 0.4, "Si": 0.0, "Hf": 0.59, "Zr": 0.01, "Dy": 0.0}, "threshold_shift_V": -0.039, "largest_force_left_eV_per_angstrom": 0.078, "dopants": {"Dy": {"effective_coordination_number": 6.53, "oxygen_bond_angstrom": 2.337, "share_of_its_oxygens_on_Si": 0.5, "share_of_its_oxygens_on_Hf": 0.33}, "Zr": {"effective_coordination_number": 4.91, "oxygen_bond_angstrom": 2.059, "share_of_its_oxygens_on_Si": 0.35, "share_of_its_oxygens_on_Hf": 0.46}}, "Si_O_Si_bridges": 42, "oxygens_on_one_Si": 13, "O_O_bonds": 0}, "structure_from_the_learned_potentials": {"cell_angstrom": [10.5, 10.5, 29.0], "elements": "O O O Si O O O Si Si Si O O O O Si O O O O O O O O O O Si Si O O O Si Si O Si O O Si O O O Si Si Si O Si O O Si O O O O O O O O Si O Si O O Si Si O Si O Si Si O Si O O O Hf O O Hf O O Hf O O O Hf O O Hf Hf Hf O O Hf Hf O O O Hf Hf O O O O O O O Hf O Hf Hf Hf O O O O O O O Hf O O Hf O O Hf O Hf O O O Hf Hf O Hf O O O O O O O O Hf Hf O Zr O Zr Dy O O Zr O O Zr O O Zr O Dy O O O O O Zr O O", "tags": "10011101101011011000001010011010111000100000101001110010001011000011011122122111111212222111221121222212211112121222111122112111111121211222212111111111111111111111111", "positions_angstrom": [[6.657, 1.053, 11.572], [8.244, 7.063, 5.034], [1.873, 1.411, 6.853], [3.621, 6.622, 13.838], [2.677, 6.294, 12.58], [2.041, 6.282, 10.118], [1.326, 9.439, 7.122], [7.146, 6.861, 10.692], [9.593, 2.596, 9.411], [7.905, 9.722, 8.329], [6.327, 9.316, 12.279], [9.821, 8.393, 6.312], [7.111, 3.408, 12.051], [0.786, 4.597, 11.931], [4.308, 3.884, 6.242], [0.995, 10.103, 11.686], [5.762, 3.125, 9.819], [9.495, 9.501, 8.659], [7.973, 9.884, 5.118], [5.726, 4.216, 5.519], [7.394, 2.097, 5.386], [3.8, 10.243, 7.347], [7.821, 0.353, 14.458], [7.485, 3.846, 7.435], [7.511, 5.954, 9.361], [7.238, 3.66, 5.823], [0.405, 1.994, 6.602], [0.116, 1.898, 10.51], [8.141, 8.171, 11.029], [1.698, 5.361, 7.589], [5.04, 8.383, 11.932], [2.68, 9.256, 7.97], [3.261, 3.866, 10.309], [2.512, 10.151, 11.014], [8.135, 2.088, 9.823], [7.784, 0.582, 7.448], [1.443, 4.853, 6.058], [3.001, 4.612, 5.548], [2.739, 3.077, 13.306], [8.394, 4.509, 5.044], [8.338, 4.94, 8.293], [3.43, 1.327, 7.243], [1.965, 6.646, 8.528], [0.536, 7.417, 8.585], [7.432, 9.96, 11.243], [4.382, 4.26, 7.846], [9.425, 4.208, 9.287], [0.031, 8.687, 7.715], [7.431, 8.528, 7.291], [2.33, 9.701, 9.474], [3.66, 9.144, 11.581], [5.589, 7.39, 10.717], [0.649, 3.451, 5.966], [0.347, 5.81, 5.255], [7.039, 9.929, 9.652], [4.195, 2.248, 6.155], [9.213, 5.822, 5.57], [9.158, 5.789, 7.197], [6.874, 2.485, 10.765], [9.852, 1.128, 5.722], [2.942, 1.164, 11.216], [8.703, 2.005, 17.154], [8.248, 0.815, 5.895], [3.086, 7.684, 7.909], [8.273, 8.459, 5.875], [10.147, 2.132, 7.998], [1.393, 6.096, 11.622], [4.291, 3.348, 9.202], [3.798, 1.894, 8.715], [10.363, 0.78, 11.813], [4.796, 7.612, 13.32], [7.42, 6.161, 12.165], [9.172, 0.962, 21.69], [5.249, 9.799, 22.391], [4.732, 6.105, 19.84], [3.975, 2.656, 23.589], [5.448, 6.119, 22.078], [1.757, 6.276, 20.36], [9.528, 7.76, 21.179], [2.16, 4.158, 19.954], [7.112, 2.12, 16.791], [0.221, 4.027, 19.08], [5.773, 9.334, 15.951], [2.868, 7.682, 23.335], [6.913, 5.834, 16.164], [1.08, 4.332, 21.896], [5.342, 2.586, 22.048], [7.802, 0.919, 23.227], [0.411, 6.328, 21.878], [2.939, 2.232, 16.276], [6.74, 4.279, 18.633], [7.704, 9.768, 16.046], [2.628, 4.335, 23.198], [3.429, 9.636, 23.784], [9.246, 0.471, 16.941], [2.289, 5.009, 18.021], [0.01, 2.53, 22.155], [2.684, 0.824, 19.444], [6.048, 8.067, 22.88], [6.897, 5.907, 23.576], [3.834, 4.239, 21.553], [6.363, 4.305, 21.671], [3.298, 2.811, 18.906], [8.762, 9.44, 23.189], [1.174, 8.277, 22.426], [7.939, 7.967, 19.502], [1.1, 9.916, 19.996], [7.398, 0.629, 19.814], [8.719, 4.258, 19.349], [8.023, 7.541, 22.75], [5.518, 2.811, 14.368], [9.171, 2.589, 23.708], [6.86, 10.26, 18.138], [1.497, 2.665, 23.761], [1.599, 6.09, 23.639], [1.152, 0.673, 22.22], [6.386, 7.683, 18.271], [5.63, 5.767, 17.877], [9.115, 9.798, 19.705], [7.252, 6.736, 21.045], [10.26, 9.769, 21.627], [3.902, 7.709, 21.677], [4.337, 0.706, 17.945], [5.06, 9.296, 17.756], [6.186, 10.476, 23.966], [5.326, 2.529, 17.904], [6.715, 9.3, 20.616], [5.888, 2.093, 19.79], [1.318, 8.201, 17.823], [3.256, 7.447, 19.624], [0.117, 9.778, 18.207], [8.916, 8.494, 17.462], [7.934, 4.233, 23.074], [8.928, 10.495, 11.767], [6.465, 0.858, 21.662], [9.003, 3.855, 21.336], [8.513, 8.231, 14.855], [6.696, 2.672, 23.557], [9.327, 5.965, 23.086], [3.852, 0.86, 21.713], [4.053, 5.947, 23.597], [7.05, 1.893, 13.599], [2.728, 1.055, 23.359], [8.646, 2.198, 18.826], [8.956, 7.362, 12.983], [3.915, 7.324, 17.668], [1.452, 3.156, 17.199], [6.782, 4.926, 14.041], [0.018, 6.079, 16.36], [1.287, 0.97, 17.974], [3.678, 3.495, 14.972], [4.492, 5.329, 14.292], [8.69, 6.15, 18.639], [2.038, 2.912, 11.559], [8.242, 3.252, 14.331], [9.0, 5.775, 14.185], [8.725, 6.727, 16.403], [0.137, 1.872, 12.965], [10.324, 3.828, 14.193], [2.727, 7.169, 15.048], [4.715, 4.219, 16.904], [9.883, 2.982, 16.534], [3.714, 9.385, 19.502], [1.683, 4.323, 15.51], [1.891, 6.555, 16.741], [1.54, 2.29, 20.554], [0.195, 7.105, 12.101]]}, "structure_after_r2SCAN": {"cell_angstrom": [10.5, 10.5, 29.0], "elements": "O O O Si O O O Si Si Si O O O O Si O O O O O O O O O O Si Si O O O Si Si O Si O O Si O O O Si Si Si O Si O O Si O O O O O O O O Si O Si O O Si Si O Si O Si Si O Si O O O Hf O O Hf O O Hf O O O Hf O O Hf Hf Hf O O Hf Hf O O O Hf Hf O O O O O O O Hf O Hf Hf Hf O O O O O O O Hf O O Hf O O Hf O Hf O O O Hf Hf O Hf O O O O O O O O Hf Hf O Zr O Zr Dy O O Zr O O Zr O O Zr O Dy O O O O O Zr O O", "tags": "10011101101011011000001010011010111000100000101001110010001011000011011122122111111212222111221121222212211112121222111122112111111121211222212111111111111111111111111", "positions_angstrom": [[6.679, 0.957, 11.518], [8.244, 7.063, 5.034], [1.873, 1.411, 6.853], [3.94, 6.238, 13.743], [3.007, 5.982, 12.456], [2.122, 6.211, 10.076], [1.326, 9.439, 7.122], [7.231, 6.821, 10.7], [9.597, 2.565, 9.412], [7.905, 9.722, 8.329], [6.32, 9.27, 12.263], [9.821, 8.393, 6.312], [7.431, 3.237, 12.003], [0.971, 4.452, 11.957], [4.308, 3.884, 6.242], [1.003, 9.96, 11.627], [5.801, 3.109, 9.874], [9.495, 9.501, 8.659], [7.973, 9.884, 5.118], [5.726, 4.216, 5.519], [7.394, 2.097, 5.386], [3.8, 10.243, 7.347], [8.173, -0.073, 14.312], [7.485, 3.846, 7.435], [7.549, 5.983, 9.326], [7.238, 3.66, 5.823], [0.405, 1.994, 6.602], [0.14, 1.844, 10.482], [8.214, 8.153, 11.088], [1.698, 5.361, 7.589], [5.09, 8.26, 11.966], [2.68, 9.256, 7.97], [3.311, 3.821, 10.317], [2.556, 9.983, 11.04], [8.149, 1.98, 9.736], [7.784, 0.582, 7.448], [1.443, 4.853, 6.058], [3.001, 4.612, 5.548], [3.031, 2.902, 13.234], [8.394, 4.509, 5.044], [8.338, 4.94, 8.293], [3.43, 1.327, 7.243], [1.965, 6.646, 8.528], [0.536, 7.417, 8.585], [7.46, 9.871, 11.235], [4.382, 4.26, 7.846], [9.391, 4.178, 9.311], [0.031, 8.687, 7.715], [7.431, 8.528, 7.291], [2.364, 9.634, 9.485], [3.646, 8.924, 11.63], [5.672, 7.299, 10.746], [0.649, 3.451, 5.966], [0.347, 5.81, 5.255], [7.04, 9.821, 9.653], [4.195, 2.248, 6.155], [9.213, 5.822, 5.57], [9.158, 5.789, 7.197], [6.942, 2.385, 10.738], [9.852, 1.128, 5.722], [3.036, 0.978, 11.245], [9.233, 1.384, 17.02], [8.248, 0.815, 5.895], [3.086, 7.684, 7.909], [8.273, 8.459, 5.875], [10.147, 2.132, 7.998], [1.639, 5.911, 11.607], [4.341, 3.334, 9.202], [3.798, 1.894, 8.715], [10.455, 0.705, 11.754], [4.957, 7.423, 13.329], [7.621, 6.025, 12.079], [9.706, 0.292, 21.51], [5.783, 9.128, 22.211], [5.249, 5.416, 19.674], [4.509, 1.986, 23.408], [5.982, 5.449, 21.898], [2.307, 5.603, 20.215], [10.065, 7.102, 20.992], [2.735, 3.492, 19.816], [7.637, 1.359, 16.625], [0.756, 3.34, 18.915], [6.268, 8.71, 15.795], [3.402, 7.011, 23.155], [7.355, 5.348, 16.01], [1.614, 3.662, 21.715], [5.876, 1.915, 21.868], [8.336, 0.249, 23.046], [0.945, 5.658, 21.698], [3.519, 1.673, 16.099], [7.285, 3.597, 18.409], [8.126, 9.361, 15.921], [3.162, 3.664, 23.018], [3.963, 8.966, 23.603], [9.821, -0.123, 16.775], [2.819, 4.354, 17.93], [0.544, 1.86, 21.975], [3.226, 0.134, 19.287], [6.582, 7.397, 22.7], [7.431, 5.236, 23.396], [4.369, 3.569, 21.372], [6.897, 3.634, 21.491], [3.833, 2.137, 18.731], [9.296, 8.77, 23.008], [1.708, 7.606, 22.245], [8.469, 7.328, 19.338], [1.636, 9.251, 19.811], [7.922, -0.017, 19.649], [9.271, 3.621, 19.148], [8.557, 6.87, 22.57], [5.945, 2.384, 14.235], [9.705, 1.918, 23.528], [7.346, 9.6, 18.008], [2.031, 1.994, 23.58], [2.133, 5.42, 23.459], [1.686, 0.003, 22.04], [6.88, 7.044, 18.153], [6.164, 5.113, 17.735], [9.653, 9.163, 19.537], [7.797, 6.052, 20.865], [10.794, 9.099, 21.447], [4.436, 7.039, 21.497], [4.825, 0.024, 17.764], [5.549, 8.603, 17.584], [6.72, 9.806, 23.786], [5.78, 1.865, 17.715], [7.275, 8.631, 20.47], [6.389, 1.418, 19.586], [1.717, 7.478, 17.702], [3.785, 6.77, 19.459], [0.622, 9.135, 18.039], [9.386, 7.925, 17.335], [8.468, 3.562, 22.893], [8.941, 10.563, 11.747], [7.0, 0.187, 21.482], [9.535, 3.201, 21.141], [8.981, 7.871, 14.769], [7.23, 2.001, 23.376], [9.861, 5.295, 22.906], [4.386, 0.189, 21.532], [4.587, 5.277, 23.417], [7.533, 1.557, 13.501], [3.262, 0.385, 23.179], [9.163, 1.54, 18.683], [9.238, 7.144, 12.89], [4.405, 6.672, 17.501], [1.982, 2.465, 17.088], [7.15, 4.589, 13.838], [0.38, 5.406, 16.035], [1.84, 0.314, 17.799], [4.146, 3.061, 14.85], [4.885, 4.972, 14.128], [9.202, 5.516, 18.422], [2.183, 2.748, 11.563], [8.636, 2.95, 14.285], [9.281, 5.481, 13.992], [9.142, 6.239, 16.216], [0.394, 1.731, 12.916], [10.682, 3.665, 14.257], [2.999, 6.63, 14.978], [5.228, 3.617, 16.742], [10.36, 2.418, 16.433], [4.247, 8.713, 19.364], [2.172, 3.794, 15.536], [2.275, 5.84, 16.626], [2.093, 1.626, 20.391], [0.523, 6.993, 12.113]]}, "notes_on_the_results": {"known_limit": "Where our DFT code holds a lanthanide's 4f shell in the core, it uses pslibrary's PAW files with an added f projector. That projector was set by agreement with VASP, so a repeat in VASP isn't wholly independent. "}, "run_times": ["melt and quench of 2 cells with the learned potential PET-MAD, 64 runs (167 atoms): 2,020 to 5,222 s each on 4 vCPUs (AMD EPYC, Intel Xeon).", "r²SCAN relaxation in our DFT code, 128 runs (167 atoms): 122 to 805 s each on 16 vCPUs (AMD EPYC, Intel Xeon).", "HSE06 single point in our DFT code, 4 runs (167 atoms): 458 to 646 s each on 16 vCPUs (AMD EPYC)."]}